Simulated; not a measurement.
{"formula": "HfMnRh4Zn2", "space_group": "P4/mmm", "property": "electric field gradients and quadrupole couplings", "method": {"name": "r²SCAN", "program": "dft", "known_error": "In our tests on 74 crystals, none a known magnet or with a U, 83 quadrupole couplings lay typically 10% from the measured ones, but small ones can be far off, and in four salts with nearly degenerate d orbitals Fe's Mössbauer splittings were mostly 1.6 to 3 times too large."}, "notes": ["The gradients are for atoms at rest. Vzz is the tensor's principal value of largest size. A coupling is the size of eQVzz/h, for the isotope's tabulated quadrupole moment Q (Stone, IAEA, INDC(NDS)-0833, 2021). A site's number counts its element's sites in the structure's order.", "Spin–orbit coupling is left out, which can move the gradients at and beside Hf. In our tests it moved some heavy elements' by next to nothing, and Bi's in Bi₂Se₃ by over half.", "The remaining notes are on the crystal's structure and ground state.", "r²SCAN can give a metal moments that are too large, or that the real one lacks, and can choose the wrong order."], "caution": "Some of these results are doubtful; see the notes after them.", "values": {"sites": {"Hf": {"Vzz_1e21_V_per_m2": 0.48, "asymmetry": 0.6, "isotope": "177Hf", "quadrupole_coupling_size_MHz": 38.8, "highest_NQR_line_MHz": 8.0}, "Mn": {"Vzz_1e21_V_per_m2": -0.48, "asymmetry": 0.93, "Vzz_axis": "at right angles to c", "isotope": "55Mn", "quadrupole_coupling_size_MHz": 3.79, "highest_NQR_line_MHz": 1.01}, "Rh": {"Vzz_1e21_V_per_m2": -1.96, "asymmetry": 0.62}, "Zn1": {"Vzz_1e21_V_per_m2": 0.21, "asymmetry": 0.13, "isotope": "67Zn", "quadrupole_coupling_size_MHz": 0.62, "highest_NQR_line_MHz": 0.185}, "Zn2": {"Vzz_1e21_V_per_m2": -0.1, "asymmetry": 0.33, "isotope": "67Zn", "quadrupole_coupling_size_MHz": 0.297, "highest_NQR_line_MHz": 0.087}}}, "structure": {"cell": {"a": 4.327, "c": 6.121}, "sites": [["Hf", "1a", 0, 0, 0], ["Mn", "1d", 0.5, 0.5, 0.5], ["Rh", "4i", 0, 0.5, 0.2585], ["Zn", "1b", 0, 0, 0.5], ["Zn", "1c", 0.5, 0.5, 0]], "relaxed_in": "r²SCAN", "starting_structure": "a calculated one from the Open Quantum Materials Database"}, "ground_state": {"method": "r²SCAN", "program": "dft", "energy_above_hull_meV_per_atom": 0, "magnetic_order": "antiferromagnetic"}, "notes_on_the_results": {"notes": ["At Mn, a coarser mesh of k-points changes the gradient by 5%.", "By Löwdin's projections, Mn's d orbitals hold 5.48 electrons, and dxy + dx²−y² − (dxz + dyz)/2 − dz² is −0.01, with z along the axis of Vzz. These counts move charge from anions to cations, so they compare only between sites with like neighbours, and to about 0.03 electron. A positive imbalance makes Vzz more positive, but uneven p orbitals, which aren't counted, often outweigh it.", "At Hf, Rh, Zn1 and Zn2, a coarser mesh of k-points may change the gradient by up to a quarter, or by 0.04 × 10²¹ V/m² where it is small.", "The gradients are those of the magnetic state, whose order, uneven filling of the orbitals or slight distortion can give a site a gradient or an asymmetry that the structure's symmetry forbids. Where it makes a site's atoms differ, the largest is given. Vzz runs from −1.96 to −1.62 at Rh. An NQR line leaves out the hyperfine field of that order, which would split it.", "Where the asymmetry is near 1, Vzz's sign and axis say little."]}, "run_times": {"this_property": ["r²SCAN single point with electric field gradients, 2 runs (16 atoms, spin-polarised): 34 s (384 k-points) and 58 s (864 k-points) on 16 vCPUs (AMD EPYC).", "r²SCAN single point (16 atoms, 384 k-points, spin-polarised): 40 s on 16 vCPUs (AMD EPYC).", "Together these used 35 vCPU-minutes."]}}